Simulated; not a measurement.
{"formula": "YCu2Sb2O4Se2", "space_group": "I4/mmm", "property": "Mössbauer parameters", "of": {"nucleus": "121Sb"}, "method": {"name": "r²SCAN+rVV10", "program": "dft", "known_error": "In our tests its isomer shifts missed 16 measured ones by 0.5 mm/s on average, and its quadrupole couplings missed 83 measured ones of various elements, three of them Sb's, by 10% in the median."}, "notes": ["The parameters are for atoms at rest. Velocities are for the γ ray of 37.13 keV. The coupling is eQVzz, for the ground level's tabulated quadrupole moment Q of −543 mb (Stone, IAEA, INDC(NDS)-0833, 2021).", "The isomer shift is against InSb, from the density at the nucleus by a straight line that is fitted to the measured shifts of 16 sites. In our tests that line put InSb itself at +0.47 mm/s, and not at zero. How well it ranks similar crystals hasn't been tested.", "Spin–orbit coupling is left out, which can move the gradients at and beside Sb. In our tests it moved some heavy elements' by next to nothing, and Bi's in Bi₂Se₃ by over half."], "values": {"sites": {"Sb": {"isomer_shift_mm_per_s": -5.89, "quadrupole_coupling_mm_per_s": 7.89, "Vzz_1e21_V_per_m2": -18.0, "asymmetry": 0, "Vzz_axis": "along c"}}}, "structure": {"cell": {"a": 3.769, "c": 24.354}, "sites": [["Y", "2a", 0, 0, 0], ["Cu", "4d", 0, 0.5, 0.25], ["Sb", "4e", 0, 0, 0.3997], ["O", "8g", 0, 0.5, 0.0574], ["Se", "4e", 0, 0, 0.1868]], "relaxed_in": "r²SCAN+rVV10", "starting_structure": "a calculated one from the Open Quantum Materials Database"}, "ground_state": {"method": "r²SCAN+rVV10", "program": "dft", "energy_above_hull_meV_per_atom": 10, "magnetic_order": "none"}, "notes_on_the_results": {"notes": ["By Löwdin's projections, Sb's valence shell holds 1.76 s and 1.89 p electrons, of which the p orbital along the axis of Vzz holds 0.77 electrons, and the two across it 0.56 each on average. These counts move charge from anions to cations, so they compare only between sites with like neighbours, and to about 0.03 electron. In our tests such counts followed large changes of a gradient, but not always those of about 10%. In a few test crystals an s electron was worth about −19 mm/s of shift, and a p electron +1."]}, "run_times": {"this_property": ["r²SCAN+rVV10 single point with electric field gradients (11 atoms, 1,152 k-points): 15 s on 16 vCPUs (AMD EPYC).", "r²SCAN+rVV10 single point with electric field gradients (11 atoms, 484 k-points): 22 s on 4 vCPUs (AMD EPYC).", "r²SCAN+rVV10 single point (11 atoms, 484 k-points): 31 s on 4 vCPUs (AMD EPYC).", "Together these used 7.5 vCPU-minutes."]}}